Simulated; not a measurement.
{"fragment": "Al(N(CH3)2)", "formula": "AlC2H6N", "face": "IrAl(110)", "about": "Part of a network of reactions for the thermal atomic layer deposition of IrAl on itself. The slab was cut from the crystal at rev-vdW-DF2's lattice (a = 3.006 Å), and is 6.5 Å thick, with its lowest 50% of atoms held and Al and Ir outermost. In rev-vdW-DF2 it had the lowest surface energy, by only 1 to 3%, of 8 endings of 5 low-index faces that aren't polar, each in its smallest cell, at chemical potentials midway between those of the film's equilibria with its two neighbouring solids. In rev-vdW-DF2's tests of this slab with Cl, CO and an adatom, a finer k-mesh than the energies' moved an energy of adsorption by up to 0.04 eV (2.2%), a wider cell (where the site was the same) by 0.02 eV (1.0%), and more held layers by 0.08 eV (4.1%), where the percentages are of those energies' mean size.", "method": "Plane-wave PAW DFT. rev-vdW-DF2 made the structures and vibrations, from starts that learned potentials proposed, and r²SCAN+rVV10, optB88-vdW and RPBE are single points on those structures. optB88-vdW is close kin to rev-vdW-DF2, so their agreement shows little, and RPBE has no dispersion, so it binds large fragments too weakly. A star marks what is adsorbed. Each fragment is alone in its cell on a clean face, where a film that grows is crowded and rough. Energies are electronic, with no zero-point energy unless they say so. The slab is Al32Ir32, with its lowest 32 atoms held, in a cell of 1.02 nm² by 25 Å, with a dipole correction. Its k-mesh is 2×2 shifted for structures and 3×3 for energies, which are extrapolated from a Gaussian smearing of 0.2 eV. Each energy had a search for lower electronic states. rev-vdW-DF2's also tested for a magnet, and the other methods have spin only where it found one. Free molecules and solids were relaxed in rev-vdW-DF2 too, in cells and meshes of their own, and each method has one cutoff for them and the slab. Atoms count as bonded within 1.22 times the sum of their covalent radii plus 0.1 Å, and hollows of different stacking aren't told apart. Wavenumbers are with the slab held still, so by the reduced mass the stretch of a bond to one of its atoms is too low, by up to about half where that atom is much the lighter.", "search": "The learned potential PET-MAD relaxed 112 starts, which were made by docking it at random sites. It then tried 64 changes to the lowest. Another learned potential relaxed 144 more starts. DFT relaxed 3 of the proposed structures.", "known_errors": ["Against 9 binding energies of H, O and small molecules on Ru, Rh and Ir, derived from measurements, the mean absolute error was 0.33 eV (29% of the mean size) in rev-vdW-DF2, 0.49 (43%) in r²SCAN+rVV10, 0.33 (29%) in optB88-vdW and 0.29 (25%) in RPBE. In rev-vdW-DF2, all of them were too strong. RPBE's error is mostly that of NH₃ and two alkanes, which it binds too weakly or not at all. In rev-vdW-DF2, 7 differences between them of over 0.2 eV (0.61 on average) were 25% off, and 100% had the right sign. So rev-vdW-DF2 missed our pass mark (0.2 eV and 25%, with differences under 50% off and 85% right in sign). Trends between faces are barely tested. No measured case had a halogen, a precursor or a large ligand, or was on Mo or a compound.", "In all 26 whole reactions that were checked against tabulated enthalpies (of metal halides, carbonyls and RuO₄), all four methods put the way from the gaseous precursor to the film too far uphill, by a mean 1.6 to 1.9 eV a molecule (47% to 57% of the mean size). Their spread doesn't show this error, and how it's shared among the steps is unknown.", "A random 75 early fragments were searched again, about three times as hard and from another seed. In rev-vdW-DF2 that found a state over 0.1 eV lower (3% of a mean formation energy) in 6 of them, by at most 0.8 eV. The larger ones among them had had about 50 to 65 starts on PET-MAD, where later ones have 112."], "formation_energy_eV": {"reaction": "Al(solid) + 2 CH4(g) + NH3(g) → Al(N(CH3)2)* + 2.5 H2(g)", "rev-vdW-DF2": -0.36, "r²SCAN+rVV10": -0.32, "optB88-vdW": -0.5, "RPBE": 0.43, "range": "0.93 eV, 231% of their mean size (0.18 eV without RPBE)", "signs": "differ, but only by RPBE's"}, "in_rev-vdW-DF2": {"bonded": "Al to 2 Al and 2 Ir", "bonds_to_the_slab_Å": {"Al1–Ir(s)": [2.46, 2.46], "Al1–Al(s)": [2.88, 2.89]}, "own_bonds_Å": {"Al1–N6": 1.78, "C2–N6": 1.45, "N6–C7": 1.45}, "bader_charge_e": 1.23, "bader_charges_e": {"Al1": 1.98, "C2": 0.35, "N6": -1.43, "C7": 0.35}, "work_function_eV": {"clean": 5.22, "with_it": 4.69}, "d_band_centre_of_the_bonded_atoms_when_clean_eV": -1.69, "largest_move_of_a_slab_atom_Å": 0.11, "wavenumbers_cm-1": "24 41 48 141 146 178 200 236 261 283 381 664 977 1054 1075 1122 1156 1263 1398 1421 1422 1431 1448 1469 2873 2877 2904 2914 2985 2986", "structure_Å": "Al1 0.00 0.00 1.78; C2 -0.72 -0.98 4.36; H3 -1.48 -0.51 5.00; H4 -1.23 -1.71 3.71; H5 -0.03 -1.55 5.01; N6 -0.01 0.00 3.56; C7 0.69 0.99 4.36; H8 1.21 1.72 3.72; H9 1.44 0.52 5.02; H10 -0.01 1.55 5.01; Al(s) -1.79 1.27 -0.09; Al(s) 1.80 -1.27 -0.09; Ir(s) -0.87 -1.23 -0.16; Ir(s) 0.87 1.22 -0.16"}, "run_times": ["a search for a fragment's poses with the learned potential PET-MAD (74 atoms): 549 s on 16 vCPUs (AMD EPYC).", "relaxations with a learned potential, and not DFT (74 atoms): 24 s on one shared H100.", "rev-vdW-DF2 relaxation of a slab, 4 runs (64 to 74 atoms): 18 to 158 s each on 16 vCPUs (AMD EPYC, Intel Xeon).", "rev-vdW-DF2 single point on a slab, with a search for lower electronic states, 3 runs (64 to 74 atoms): 13 to 241 s each on 16 vCPUs (AMD EPYC, Intel Xeon).", "r²SCAN+rVV10 single point on a slab, with a search for lower electronic states, 2 runs (64 to 74 atoms): 79 to 169 s each on 16 vCPUs (AMD EPYC).", "optB88-vdW single point on a slab, with a search for lower electronic states, 2 runs (64 to 74 atoms): 30 to 103 s each on 16 vCPUs (AMD EPYC, Intel Xeon).", "RPBE single point on a slab, with a search for lower electronic states, 2 runs (64 to 74 atoms): 19 to 171 s each on 16 vCPUs (AMD EPYC, Intel Xeon).", "rev-vdW-DF2 force constants of an adsorbate by finite differences in the DFT code, 2 runs (74 atoms): 273 to 878 s each on 16 vCPUs (AMD EPYC, Intel Xeon)."]}